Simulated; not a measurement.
{"formula": "NaBaAsS3", "space_group": "P2_1/c", "property": "relaxed structure and formation energy", "method": {"name": "r²SCAN+rVV10", "program": "dft"}, "notes": ["A learned potential took the relaxation's first steps, and DFT finished it. No distortion of lower symmetry was looked for, except any that an order of spins or orbitals brings, so the crystal may be unstable against one.", "The hull is built from a list of measured and predicted phases of these elements, in the same method. Most of those were relaxed by a learned potential and then loosely by DFT, which in a few left the potential's cell as it was.", "A label such as S1 counts that element's sites, in the structure's order.", "The formation energy is relative to bcc Na, bcc Ba, grey As and orthorhombic S₈.", "Our list of phases has no other structure of this formula, so none was compared.", "The gap in r²SCAN+rVV10 is typically 20 to 30% too narrow, by our tests."], "structure": {"cell": {"a": 5.971, "b": 14.026, "c": 7.708, "beta": 105.86}, "sites": [["Na", "4e", 0.2327, 0.2078, 0.0617], ["Ba", "4e", 0.3368, 0.5813, 0.7351], ["As", "4e", 0.1275, 0.5977, 0.1782], ["S", "4e", 0.1917, 0.0355, 0.8528], ["S", "4e", 0.247, 0.7121, 0.3879], ["S", "4e", 0.264, 0.1208, 0.3868]], "relaxed_in": "r²SCAN+rVV10", "before_relaxation": {"source": "a guess, made by putting other elements into another crystal's structure, and relaxing or resizing it with learned potentials", "space_group": "P2_1/c", "cell": {"a": 6.021, "b": 14.143, "c": 7.795, "beta": 106.04}, "sites": [["Na", "4e", 0.2351, 0.2058, 0.0552], ["Ba", "4e", 0.339, 0.5821, 0.7359], ["As", "4e", 0.1237, 0.5989, 0.1807], ["S", "4e", 0.1893, 0.0338, 0.8519], ["S", "4e", 0.2449, 0.7124, 0.3883], ["S", "4e", 0.265, 0.1214, 0.3825]]}}, "values": {"formation_energy_eV_per_atom": -1.325, "energy_above_hull_meV_per_atom": 0, "cohesive_energy_eV_per_atom": 3.93, "band_gap_eV": 2.11, "gap_is_direct": true, "least_direct_gap_eV": 2.11, "density_g_per_cm3": 3.55, "volume_Å3_per_atom": 25.87, "magnetic_order": "none", "dimensions_of_bonding": 3, "is_polar": false, "nearest_neighbours_Å": {"As–S": 2.25, "Na–S": 2.75, "Ba–S": 3.11}, "neighbours": {"Na": "5 S at 2.75 to 3.02 Å", "Ba": "7 S at 3.11 to 3.27 Å, 3 As (1 at 3.93, 1 at 3.95 and 1 at 3.98 Å) and 2 Na at 3.95 and 3.96 Å [1 more As at 4.14 Å]", "As": "3 S (1 at 2.25, 1 at 2.27 and 1 at 2.28 Å) and 3 Ba (1 at 3.93, 1 at 3.95 and 1 at 3.98 Å)", "S1": "1 As at 2.27 Å, 1 Na at 2.88 Å and 3 Ba (1 at 3.11, 1 at 3.14 and 1 at 3.27 Å)", "S2": "1 As at 2.25 Å, 2 Na at 2.99 and 3.02 Å and 2 Ba at 3.17 and 3.23 Å", "S3": "1 As at 2.28 Å, 2 Na at 2.75 and 2.79 Å and 2 Ba at 3.14 and 3.27 Å"}, "lowest_mixture_of_other_formulas": [{"formula": "Ba2As2S5", "space_group": "Pca2_1", "share_of_atoms": 0.5, "formation_energy_eV_per_atom": -1.307, "structure_is_from": "the Materials Project"}, {"formula": "Na3AsS3", "space_group": "P2_13", "share_of_atoms": 0.389, "formation_energy_eV_per_atom": -1.02, "structure_is_from": "the Materials Project"}, {"formula": "BaS", "space_group": "Fm-3m", "share_of_atoms": 0.111, "formation_energy_eV_per_atom": -2.448, "structure_is_from": "the Materials Project"}], "energy_above_that_mixture_meV_per_atom": -3}, "notes_on_the_results": {"notes": ["Through its 5 S, Na shares edges with 4 Ba and 1 As, and corners with 4 Na (Na–S–Na 94 to 166°), 3 Ba and 3 As. Through its 7 S, Ba shares edges with 4 Na, 3 Ba and 2 As, and corners with 3 Na, 4 Ba and 3 As. Through its 3 S, As shares edges with 1 Na and 2 Ba, and corners with 3 Na and 3 Ba.", "The relaxed crystal is itself among the listed phases, one built by analogy with a form of NaBaSbS₃.", "No moments survive from a start with parallel spins.", "The band gap is direct, at the zone-boundary point k = (0.5, 0, 0). Here k is in the reciprocal axes of the conventional cell."], "on_the_method": {"known_error": "On compounds with a large volume per atom in our tests, it missed measured formation enthalpies by 0.06 eV per atom and volumes by 1.7% on average. Its competing phases and elements may have used any of our builds. Put on one zero, their energies agreed within 0.13 meV per atom in nine of ten, but about one magnetic run in fifty ended in another state."}}, "run_times": {"relaxation_and_ground_state": ["The learned potential PET-MAD, first guess at the structure, which DFT may not use (24 atoms): 10 s on 4 vCPUs (AMD EPYC).", "r²SCAN+rVV10 single point, 2 runs (24 atoms): 22 s (72 k-points) and 29 s (20 k-points, spin-polarised) on 16 vCPUs (Intel Xeon).", "r²SCAN+rVV10 relaxation (24 atoms, 20 k-points, 6 steps): 25 s on 16 vCPUs (Intel Xeon).", "r²SCAN+rVV10 single point with band energies, 3 runs (24 atoms, 18 k-points): from 27 s (bands at 40 k-points) to 30 s (bands at 48 k-points) on 16 vCPUs (Intel Xeon), summing to 85 s.", "Together these used 44 vCPU-minutes."]}}